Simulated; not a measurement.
{"formula": "Sr2Sn", "space_group": "Pnma", "property": "point defect", "of": {"defect": "Ba on Sr's site", "site": ["Sr", "4c", 0.0205, 0.25, 0.1793]}, "method": {"name": "HSE06 supercell at one k-point, with the atoms held where r²SCAN left them after a search in PBEsol, and corrected for its size", "program": "VASP 6.6.1, with our DFT code for the band gap and the permittivities, and pydefect 0.10.1 for the correction"}, "notes": ["An electron that might trap itself beside it wasn't sought. Only the nearest neighbours are listed, so longer bonds may be left out."], "caution": "Some of these results are doubtful; see the notes after them.", "structure": {"cell": {"a": 8.462, "b": 5.377, "c": 10.102}, "sites": [["Sr", "4c", 0.0205, 0.25, 0.1793], ["Sr", "4c", 0.1544, 0.25, 0.5745], ["Sn", "4c", 0.2518, 0.25, 0.8941]], "relaxed_in": "r²SCAN", "starting_structure": "a measured one from the Crystallography Open Database"}, "values": {"host_band_gap_eV": 0.59, "stable_charges": [0], "transition_levels": []}, "ground_state": {"method": "r²SCAN", "program": "our DFT code", "energy_above_hull_meV_per_atom": 0, "magnetic_order": "none"}, "notes_on_the_results": {"notes": ["Charges from +2 to −2 were calculated, in a supercell of 48 atoms whose images lie 13.2 Å apart. There, at one mean-value k-point, away from Γ, VASP relaxed 16 defect structures with PBEsol, and then, with r²SCAN, the best at each charge that the defect held. A relaxation stops, often at its first step in the second functional, once it is predicted to gain under 4 meV more in the first or 8 meV in the second, and that gain is counted. One that runs out of steps may have up to 50 meV left. The size correction (after Kumagai and Oba) uses a static permittivity of 21 to 25 by axis, from our DFT code's perturbation theory with r²SCAN. That functional gives this crystal a direct gap of only 0.52 eV, so the permittivity is a rough one, from a coarse k-mesh that avoids the points of high symmetry. Of two sites it is on the one that is lowest at a charge of 0, by 0.20 eV in PBEsol. Its other charges were started only there, and on another site its levels may differ.", "VASP then ran HSE06 on one of the defect's structures and on the perfect cell, with the atoms held. Those are the states that were stable in r²SCAN or might become so, and the hybrid hasn't tested any other charge. The valence-band top is the perfect cell's highest level, moved by r²SCAN's step from its k-point to the true top, and the gap of 0.6 eV is HSE06's by our DFT code. These values leave out spin–orbit coupling, which narrows the ground state's gap by 0.02 eV.", "The defect is neutral at every Fermi level, with no level found in the gap. No positive state was found to be stable in the gap. No negative state was found to be stable in the gap.", "Counting from the valence-band top, the study from r²SCAN's energies, in the same gap, has no level in the gap.", "At a charge of 0, it has 5 Sn at 3.56 to 3.96 Å and 6 Sr at 3.93 to 4.12 Å, where Sr had 5 Sn at 3.48 to 3.96 Å and 6 Sr at 3.95 to 4.15 Å.", "The remaining notes are on the crystal's structure and ground state.", "Learned potentials relaxed some other structures of this formula and put them higher, and DFT didn't calculate them, so one may still be lower.", "At its size, the gap in r²SCAN is typically 20 to 40% too narrow, by our tests, and can be under half the real one."], "on_the_method": {"known_error": "This sort of defect wasn't checked systematically, but donors' levels deeper than 0.1 eV were 0.3 eV from measured ones on average, and anion vacancies' 0.5 eV."}}, "run_times": {"this_property": ["Our DFT code, r²SCAN single point, 2 runs (12 atoms): 14 s (24 k-points) and 25 s (90 k-points) on 4 vCPUs (Intel Xeon).", "Our DFT code, HSE06 single point with band energies (12 atoms, 32 k-points, bands at 2 k-points): 91 s on 32 vCPUs (AMD EPYC).", "Our DFT code, r²SCAN single point with band energies (12 atoms, 54 k-points, bands at 4 k-points): 20 s on 4 vCPUs (Intel Xeon).", "Our DFT code, r²SCAN DFPT permittivity and Born charges with their ground state (12 atoms, 24 k-points): 2.7 min on 16 vCPUs (AMD EPYC).", "Our DFT code, r²SCAN DFPT Γ-point phonons with their ground state (12 atoms, 24 k-points): 6.1 min on 16 vCPUs (AMD EPYC).", "pydefect, finite-size charge corrections, 12 runs: 2 to 3 s each on 4 vCPUs (AMD EPYC), summing to 29 s.", "Its runs, timed or not, include those on the perfect crystal, and the semilocal search for the defect's structures."]}}